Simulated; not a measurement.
{"formula": "Ca2HfVO6", "space_group": "P2_1/c", "property": "relaxed structure and formation energy", "method": {"name": "r²SCAN+U (U = 1 eV on V)", "program": "dft", "known_error": "On oxides and halides with a U in our tests, it missed measured formation enthalpies by 0.03 eV per atom and volumes by 1% on average. Its competing phases and elements may have used any of our builds. Put on one zero, their energies agreed within 0.13 meV per atom in nine of ten, but about one magnetic run in fifty ended in another state."}, "notes": ["A learned potential took the relaxation's first steps, and DFT finished it. No distortion of lower symmetry was looked for, except any that an order of spins or orbitals brings, so the crystal may be unstable against one.", "The values with spin–orbit coupling rest on a further run, with no atom moved and the spins started along c. All the others leave it out.", "The hull is built from a list of measured and predicted phases of these elements, in the same method. Most of those were relaxed by a learned potential and then loosely by DFT, which in a few left the potential's cell as it was.", "The energies of the metals with a U, and of O₂, F₂ and Cl₂, each have a shift that is fitted to measured formation enthalpies.", "A label such as O1 counts that element's sites, in the structure's order.", "The formation energy is relative to fcc Ca, hcp Hf, V's fitted energy and O₂'s fitted energy.", "Our list of phases has no other structure of this formula, so none was compared.", "In our tests on six oxides and oxyhalides of Ti or V with one d electron, the gap in r²SCAN with a U was 0.1 to 0.7 eV too narrow in three, but about 0.8 too wide in the three whose measured gaps are only 0.1 to 0.2 eV.", "r²SCAN+U can choose the wrong magnetic order, or give one to a crystal that really has none.", "A U can give moments to a compound with one d electron that really has none, as it does the metal SrVO₃, and VO₂, whose ions really pair."], "caution": "Some of these results are doubtful; see the notes after them.", "values": {"formation_energy_eV_per_atom": -3.318, "energy_above_hull_meV_per_atom": 26, "band_gap_eV": 0.9, "gap_is_direct": false, "least_direct_gap_eV": 1.03, "density_g_per_cm3": 5.74, "volume_Å3_per_atom": 11.74, "magnetic_order": "ferromagnetic", "kind_of_order_is_decided_in_this_method": true, "net_moment_μB_per_formula_unit": 1.0, "formation_energy_with_spin_orbit_eV_per_atom": -3.317, "band_gap_with_spin_orbit_eV": 0.9, "dimensions_of_bonding": 3, "is_polar": false, "nearest_neighbours_Å": {"V–O": 1.9, "Hf–O": 2.05, "Ca–O": 2.33}, "neighbours": {"Ca": "8 O at 2.33 to 2.74 Å [2 more O at 3.16 to 3.21 Å]", "Hf": "6 O (2 at 2.05, 2 at 2.06 and 2 at 2.10 Å) [HfO₆ octahedron]", "V": "6 O (2 at 1.90, 2 at 1.96 and 2 at 1.97 Å) [VO₆ octahedron]", "O1": "1 V at 1.97 Å, 1 Hf at 2.06 Å (V–O–Hf 152°) and 2 Ca at 2.33 and 2.42 Å", "O2": "1 V at 1.96 Å, 1 Hf at 2.05 Å (V–O–Hf 151°) and 3 Ca (1 at 2.35, 1 at 2.62 and 1 at 2.74 Å)", "O3": "1 V at 1.90 Å, 1 Hf at 2.10 Å (V–O–Hf 151°) and 3 Ca (1 at 2.39, 1 at 2.63 and 1 at 2.72 Å)"}, "shortest_distances_of_other_pairs_Å": {"Ca–Hf": 3.18, "Ca–V": 3.19, "Ca–Ca": 3.8, "Hf–V": 3.88}, "lowest_mixture_of_other_formulas": [{"formula": "CaHfO3", "space_group": "Pnma", "share_of_atoms": 0.5, "formation_energy_eV_per_atom": -3.742, "structure_is_from": "the Materials Project"}, {"formula": "CaVO3", "space_group": "P2_1/c", "share_of_atoms": 0.5, "formation_energy_eV_per_atom": -2.946, "structure_is_from": "the Materials Project"}], "energy_above_that_mixture_meV_per_atom": 26}, "structure": {"cell": {"a": 5.431, "b": 5.534, "c": 9.508, "beta": 124.76}, "sites": [["Ca", "4e", 0.259, 0.0457, 0.7494], ["Hf", "2a", 0, 0, 0], ["V", "2d", 0.5, 0, 0.5], ["O", "4e", 0.1696, 0.0268, 0.2559], ["O", "4e", 0.2568, 0.6996, 0.0469], ["O", "4e", 0.354, 0.2185, 0.0441]], "relaxed_in": "r²SCAN+U (U = 1 eV on V)", "before_relaxation": {"source": "a calculated one from the Alexandria database", "space_group": "P2_1/c", "cell": {"a": 5.483, "b": 5.592, "c": 9.597, "beta": 124.73}, "sites": [["Ca", "4e", 0.259, 0.0453, 0.7494], ["Hf", "2a", 0, 0, 0], ["V", "2d", 0.5, 0, 0.5], ["O", "4e", 0.1672, 0.0279, 0.2547], ["O", "4e", 0.2563, 0.7012, 0.0477], ["O", "4e", 0.3524, 0.2168, 0.0443]]}}, "notes_on_the_results": {"notes": ["Through its 8 O, Ca shares faces with 1 Hf and 1 V, edges with 4 Ca, 2 Hf and 2 V, and corners with 6 Ca, 1 Hf and 1 V. Through its 6 O, Hf shares faces with 2 Ca, edges with 4 Ca, and corners with 2 Ca and 6 V. Through its 6 O, V shares faces with 2 Ca, edges with 4 Ca, and corners with 2 Ca and 6 Hf.", "Occupations of the d shells' natural orbitals, out of 1 for each spin, with U = 1 eV on V: V, majority 0.98, 0.36, 0.30, 0.23, 0.21 and minority 0.31, 0.29, 0.18, 0.17, 0.12.", "The electrons with a U may settle in several states, and this is the lowest that a search found in this cell.", "The band gap is indirect, from the zone-boundary point k = (0.5, 0, 0) to Γ. Both edges of the gap belong to the majority spin. The least direct gap within one spin lies at a point near k = (0.02, 0, −0.46). Here k is in the reciprocal axes of the conventional cell."]}, "run_times": {"relaxation_and_ground_state": ["The learned potential PET-OMat, first guess at the structure, which DFT may not use (20 atoms): 10 s on 4 vCPUs (AMD EPYC).", "r²SCAN+U single point, 5 runs (20 atoms): from 12 s (24 k-points, spin-polarised, light settings) to 35 s (36 k-points, spin-polarised) on 4 vCPUs (AMD EPYC), summing to 1.8 min.", "r²SCAN+U single point, 17 runs (spin-polarised): from 11 s (20 atoms, 96 k-points, light settings) to 90 s (40 atoms, 96 k-points) on 16 vCPUs (AMD EPYC), summing to 11 min.", "r²SCAN+U search for the lowest filling of the orbitals, 2 runs (20 atoms, 12 k-points, spin-polarised, light settings): 16 s to 2.1 min each on 4 vCPUs (AMD EPYC).", "r²SCAN+U relaxation (20 atoms, 90 k-points, spin-polarised, 7 steps): 46 s on 16 vCPUs (AMD EPYC).", "r²SCAN+U single point with band energies, 4 runs (20 atoms, spin-polarised): from 15 s (60 k-points, bands at 18 k-points) to 77 s (192 k-points, bands at 180 k-points) on 16 vCPUs (AMD EPYC), summing to 2.5 min.", "r²SCAN+U+SOC single point with band energies (20 atoms, 60 k-points, bands at 18 k-points): 3.2 min on 16 vCPUs (AMD EPYC).", "Together these used 5.0 vCPU-hours."]}}